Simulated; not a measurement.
{"formula": "La2FeAlO6", "space_group": "R-3", "property": "quasiparticle band gap", "method": {"name": "G₀W₀ from r²SCAN, without phonons or spin–orbit coupling, but for the values that name the coupling", "program": "VASP 6.6.1", "known_error": "In our tests on 16 magnetic insulators of 3d metals, G₀W₀ from r²SCAN missed the measured gap, mostly an optical one, by 0.35 eV on average and by 1.1 at worst, and was usually too narrow."}, "notes": ["The d orbitals of Fe are filled as in the ground state, but neither r²SCAN nor G₀W₀ has a U.", "Whether the gap is direct is judged in the zone of the magnetic cell, which is twice as large as the crystal's primitive cell and folds its bands.", "Excitations within a partly filled d shell can absorb light far below this gap.", "VASP gives the quasiparticle levels, in the ground state's magnetic order, and our own scripts extrapolate them in k-points and basis and interpolate them between k-points.", "The remaining notes are on the crystal's structure and ground state.", "r²SCAN+U can choose the wrong magnetic order, or give one to a crystal that really has none."], "caution": "Some of these results are doubtful; see the notes after them.", "values": {"band_gap_eV": 3.36, "gap_type": "direct, or nearly so", "least_direct_gap_eV": 3.36, "numerical_error_eV": 0.17, "band_gap_with_spin_orbit_eV": 3.36, "band_gap_in_r²SCAN_eV": 1.69, "quasiparticle_weight_at_valence_top": 0.72, "quasiparticle_weight_at_conduction_bottom": 0.68}, "structure": {"cell": {"a": 5.491, "c": 13.294}, "sites": [["La", "6c", 0, 0, 0.2504], ["Fe", "3a", 0, 0, 0], ["Al", "3b", 0, 0, 0.5], ["O", "18f", 0.01, 0.4496, 0.2481]], "relaxed_in": "r²SCAN+U (U = 2.5 eV on Fe)", "starting_structure": "a calculated one, made by putting other elements into a structure from the Materials Project or the Crystallography Open Database and relaxing it with the learned potential PET-OMat"}, "ground_state": {"method": "r²SCAN+U", "program": "our DFT code", "energy_above_hull_meV_per_atom": 21, "band_gap_eV": 2.67, "magnetic_order": "antiferromagnetic"}, "notes_on_the_results": {"notes": ["Other k-points, in another valley or along a flat band, lie so near an edge in energy that whether the gap is direct is too close to tell.", "By their charge within the atoms' spheres, the states at the top are 51% O p and 36% Fe d, and those at the bottom 79% Fe d. In these runs r²SCAN's own gap is 1.69 eV. The electrons' permittivity ε∞, in the RPA on r²SCAN's orbitals, is 5.0 on the finest mesh. The quasiparticles' weights Z are 0.72 at the top and 0.68 at the bottom.", "Convergence: meshes of 4 and 8 k-points, with the screening and the empty bands cut off at 100 eV, put the two edge states 3.66 eV apart. Extrapolating the mesh changes that by +0.01 eV, and extrapolating the basis by −0.31 eV. These steps are numerical, and only their sum is G₀W₀'s gap. The basis's effect was found on a coarse mesh, in the chemical cell with parallel spins, with cutoffs of up to 400 eV, and carried to these states by a fit on their orbitals. The gap's numerical error is about ±0.17 eV, mostly from the basis.", "With spin–orbit coupling and the spins along c, the gap is 3.36 eV. The shifts are those of like states in self-consistent r²SCAN+U, at the edges' k-points and others near them in energy. That run has a U of 4 eV, starts from the collinear filling of the d orbitals, and tries no other."]}, "run_times": {"this_property": ["Our DFT code, r²SCAN+U single point with band energies (20 atoms, 200 k-points, bands at 1 k-point, spin-polarised): 16 s on 16 vCPUs (Intel Xeon)."]}}